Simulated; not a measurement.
{"series": "Responses to fields and strains: AlN with n Be on cation sites and n Hf on cation sites, in a cell of 48 formula units, stress-free", "what_changes": "the number n", "about": "These values are gathered from the members' own records, and the series may have further members that aren't given here. A pair of members is compared in the methods that have both. The methods disagree on it if two put it in opposite orders, each by more than any stated margin, and it's otherwise too close to tell if one is within that margin. Signs are counted likewise. A percentage is null where the mean size is within the margin. Agreement between methods doesn't show that they're right.", "quantities": [{"quantity": "the wurtzite phase's static permittivity along c", "methods_and_checks": ["DFT, for one domain at 0 K, from structures that the learned potential PET-MAD proposed. Each functional has its own relaxations. Against measurements, the static permittivity of stress-free cells in r²SCAN+rVV10 had errors of −35 to +15% (9 values) in AlN and its alloys."], "members": [{"member": "n = 0 (Al48N48)", "r²SCAN+rVV10": 9.15, "r²SCAN": 9.17, "PBEsol": 9.79, "LDA": 9.53, "HSE06": 9.15}, {"member": "n = 2 (Al44Be2Hf2N48)", "r²SCAN+rVV10": 9.84, "r²SCAN": 9.86, "PBEsol": 10.51, "LDA": 10.24, "HSE06": 9.85}, {"member": "n = 4 (Al40Be4Hf4N48)", "r²SCAN+rVV10": 13.54, "r²SCAN": 14.42, "PBEsol": 13.19, "LDA": 12.8, "HSE06": 14.61}, {"member": "n = 6 (Al36Be6Hf6N48)", "note": "Its own record lists a doubt. The wurtzite phase's ions don't respond linearly to fields of ±1 MV/cm in r²SCAN+rVV10, so its linear values may hold only for much smaller ones.", "r²SCAN+rVV10": 15.38, "r²SCAN": 15.82, "PBEsol": 14.77, "LDA": 14.29, "HSE06": 17.44}, {"member": "n = 8 (Al32Be8Hf8N48)", "r²SCAN+rVV10": 14.96, "r²SCAN": 14.54, "PBEsol": 16.04, "LDA": 15.58, "HSE06": 14.44}, {"member": "n = 12 (Al24Be12Hf12N48)", "r²SCAN+rVV10": 18.73, "r²SCAN": 18.82}], "agreement": {"margin": 0.05, "all methods": {"on_each_member's_sign": {"agree": 6, "disagree": 0}, "on_each_pair's_order": {"agree": 13, "disagree": 2}}, "r²SCAN against r²SCAN+rVV10": {"on_each_member's_sign": {"agree": 6, "disagree": 0}, "on_each_pair's_order": {"agree": 15, "disagree": 0}, "mean_difference": 0.172, "mean_absolute_difference_as_percent_of_the_mean_size": 2.3, "mean_absolute_difference_in_changes_between_members_as_percent_of_their_mean_size": 11.9}, "PBEsol against r²SCAN+rVV10": {"on_each_member's_sign": {"agree": 5, "disagree": 0}, "on_each_pair's_order": {"agree": 9, "disagree": 1}, "mean_difference": 0.286, "mean_absolute_difference_as_percent_of_the_mean_size": 5.3, "mean_absolute_difference_in_changes_between_members_as_percent_of_their_mean_size": 25.0}, "LDA against r²SCAN+rVV10": {"on_each_member's_sign": {"agree": 5, "disagree": 0}, "on_each_pair's_order": {"agree": 9, "disagree": 1}, "mean_difference": -0.086, "mean_absolute_difference_as_percent_of_the_mean_size": 5.1, "mean_absolute_difference_in_changes_between_members_as_percent_of_their_mean_size": 25.9}, "HSE06 against r²SCAN+rVV10": {"on_each_member's_sign": {"agree": 5, "disagree": 0}, "on_each_pair's_order": {"agree": 9, "disagree": 1}, "mean_difference": 0.524, "mean_absolute_difference_as_percent_of_the_mean_size": 5.8, "mean_absolute_difference_in_changes_between_members_as_percent_of_their_mean_size": 35.4}}}, {"quantity": "the wurtzite phase's e33, in C/m²", "methods_and_checks": ["DFT, for one domain at 0 K, from structures that the learned potential PET-MAD proposed. Each functional has its own relaxations. Against measurements, the constants e of stress-free cells in r²SCAN+rVV10 had errors of −13 to +24% (14 values) in AlN and its alloys."], "members": [{"member": "n = 0 (Al48N48)", "r²SCAN+rVV10": 1.51, "r²SCAN": 1.46, "PBEsol": 1.59, "LDA": 1.64, "HSE06": 1.53}, {"member": "n = 2 (Al44Be2Hf2N48)", "r²SCAN+rVV10": 1.64, "r²SCAN": 1.58, "PBEsol": 1.72, "LDA": 1.79, "HSE06": 1.67}, {"member": "n = 4 (Al40Be4Hf4N48)", "r²SCAN+rVV10": 1.8, "r²SCAN": 1.64, "PBEsol": 2.09, "LDA": 2.17, "HSE06": 1.65}, {"member": "n = 6 (Al36Be6Hf6N48)", "note": "Its own record lists a doubt. The wurtzite phase's ions don't respond linearly to fields of ±1 MV/cm in r²SCAN+rVV10, so its linear values may hold only for much smaller ones.", "r²SCAN+rVV10": 2.31, "r²SCAN": 2.24, "PBEsol": 2.55, "LDA": 2.63, "HSE06": 2.15}, {"member": "n = 8 (Al32Be8Hf8N48)", "r²SCAN+rVV10": 2.44, "r²SCAN": 2.42, "PBEsol": 2.58, "LDA": 2.64, "HSE06": 2.52}, {"member": "n = 12 (Al24Be12Hf12N48)", "r²SCAN+rVV10": 2.83, "r²SCAN": 3.0}], "agreement": {"margin": 0.015, "all methods": {"on_each_member's_sign": {"agree": 6, "disagree": 0}, "on_each_pair's_order": {"agree": 13, "disagree": 1, "too_close_to_tell": 1}}, "r²SCAN against r²SCAN+rVV10": {"on_each_member's_sign": {"agree": 6, "disagree": 0}, "on_each_pair's_order": {"agree": 15, "disagree": 0}, "mean_difference": -0.0317, "mean_absolute_difference_as_percent_of_the_mean_size": 4.2, "mean_absolute_difference_in_changes_between_members_as_percent_of_their_mean_size": 19.0}, "PBEsol against r²SCAN+rVV10": {"on_each_member's_sign": {"agree": 5, "disagree": 0}, "on_each_pair's_order": {"agree": 10, "disagree": 0}, "mean_difference": 0.166, "mean_absolute_difference_as_percent_of_the_mean_size": 8.6, "mean_absolute_difference_in_changes_between_members_as_percent_of_their_mean_size": 22.9}, "LDA against r²SCAN+rVV10": {"on_each_member's_sign": {"agree": 5, "disagree": 0}, "on_each_pair's_order": {"agree": 9, "disagree": 0, "too_close_to_tell": 1}, "mean_difference": 0.234, "mean_absolute_difference_as_percent_of_the_mean_size": 12.1, "mean_absolute_difference_in_changes_between_members_as_percent_of_their_mean_size": 25.7}, "HSE06 against r²SCAN+rVV10": {"on_each_member's_sign": {"agree": 5, "disagree": 0}, "on_each_pair's_order": {"agree": 9, "disagree": 1}, "mean_difference": -0.036, "mean_absolute_difference_as_percent_of_the_mean_size": 4.5, "mean_absolute_difference_in_changes_between_members_as_percent_of_their_mean_size": 26.1}}}, {"quantity": "the wurtzite phase's d33 with its plane clamped, in pm/V", "methods_and_checks": ["DFT, for one domain at 0 K, from structures that the learned potential PET-MAD proposed. Each functional has its own relaxations. Against measurements, the constants d of stress-free cells in r²SCAN+rVV10 had errors of −22 to +28% (9 values) in AlN and its alloys."], "members": [{"member": "n = 0 (Al48N48)", "r²SCAN+rVV10": 3.92, "r²SCAN": 3.81, "PBEsol": 4.48, "LDA": 4.43, "HSE06": 4.02}, {"member": "n = 2 (Al44Be2Hf2N48)", "r²SCAN+rVV10": 4.62, "r²SCAN": 4.48, "PBEsol": 5.28, "LDA": 5.26, "HSE06": 4.77}, {"member": "n = 4 (Al40Be4Hf4N48)", "r²SCAN+rVV10": 5.79, "r²SCAN": 5.29, "PBEsol": 7.33, "LDA": 7.31, "HSE06": 5.45}, {"member": "n = 6 (Al36Be6Hf6N48)", "note": "Its own record lists a doubt. The wurtzite phase's ions don't respond linearly to fields of ±1 MV/cm in r²SCAN+rVV10, so its linear values may hold only for much smaller ones.", "r²SCAN+rVV10": 8.13, "r²SCAN": 7.93, "PBEsol": 9.79, "LDA": 9.6, "HSE06": 7.68}, {"member": "n = 8 (Al32Be8Hf8N48)", "r²SCAN+rVV10": 9.06, "r²SCAN": 9.06, "PBEsol": 10.43, "LDA": 10.18, "HSE06": 9.51}, {"member": "n = 12 (Al24Be12Hf12N48)", "r²SCAN+rVV10": 11.6, "r²SCAN": 12.55}], "agreement": {"margin": 0.05, "all methods": {"on_each_member's_sign": {"agree": 6, "disagree": 0}, "on_each_pair's_order": {"agree": 15, "disagree": 0}}, "r²SCAN against r²SCAN+rVV10": {"on_each_member's_sign": {"agree": 6, "disagree": 0}, "on_each_pair's_order": {"agree": 15, "disagree": 0}, "mean_difference": 0.0, "mean_absolute_difference_as_percent_of_the_mean_size": 4.4, "mean_absolute_difference_in_changes_between_members_as_percent_of_their_mean_size": 14.6}, "PBEsol against r²SCAN+rVV10": {"on_each_member's_sign": {"agree": 5, "disagree": 0}, "on_each_pair's_order": {"agree": 10, "disagree": 0}, "mean_difference": 1.16, "mean_absolute_difference_as_percent_of_the_mean_size": 18.4, "mean_absolute_difference_in_changes_between_members_as_percent_of_their_mean_size": 22.3}, "LDA against r²SCAN+rVV10": {"on_each_member's_sign": {"agree": 5, "disagree": 0}, "on_each_pair's_order": {"agree": 10, "disagree": 0}, "mean_difference": 1.05, "mean_absolute_difference_as_percent_of_the_mean_size": 16.7, "mean_absolute_difference_in_changes_between_members_as_percent_of_their_mean_size": 20.7}, "HSE06 against r²SCAN+rVV10": {"on_each_member's_sign": {"agree": 5, "disagree": 0}, "on_each_pair's_order": {"agree": 10, "disagree": 0}, "mean_difference": -0.018, "mean_absolute_difference_as_percent_of_the_mean_size": 4.7, "mean_absolute_difference_in_changes_between_members_as_percent_of_their_mean_size": 16.6}}}, {"quantity": "the wurtzite phase's thickness coupling kt², in %", "methods_and_checks": ["DFT, for one domain at 0 K, from structures that the learned potential PET-MAD proposed. Each functional has its own relaxations. Against measurements, the coupling of stress-free cells in r²SCAN+rVV10 had errors of −4 to +94% (7 values) in AlN and its alloys."], "members": [{"member": "n = 0 (Al48N48)", "r²SCAN+rVV10": 6.8, "r²SCAN": 6.4, "PBEsol": 7.6, "LDA": 7.9, "HSE06": 7.1}, {"member": "n = 2 (Al44Be2Hf2N48)", "r²SCAN+rVV10": 8.0, "r²SCAN": 7.5, "PBEsol": 8.9, "LDA": 9.4, "HSE06": 8.4}, {"member": "n = 4 (Al40Be4Hf4N48)", "r²SCAN+rVV10": 8.0, "r²SCAN": 6.3, "PBEsol": 11.6, "LDA": 12.3, "HSE06": 6.5}, {"member": "n = 6 (Al36Be6Hf6N48)", "note": "Its own record lists a doubt. The wurtzite phase's ions don't respond linearly to fields of ±1 MV/cm in r²SCAN+rVV10, so its linear values may hold only for much smaller ones.", "r²SCAN+rVV10": 12.1, "r²SCAN": 11.3, "PBEsol": 16.0, "LDA": 16.6, "HSE06": 9.7}, {"member": "n = 8 (Al32Be8Hf8N48)", "r²SCAN+rVV10": 14.3, "r²SCAN": 14.6, "PBEsol": 15.9, "LDA": 16.3, "HSE06": 15.8}, {"member": "n = 12 (Al24Be12Hf12N48)", "r²SCAN+rVV10": 16.5, "r²SCAN": 18.4}], "agreement": {"margin": 0.15, "all methods": {"on_each_member's_sign": {"agree": 6, "disagree": 0}, "on_each_pair's_order": {"agree": 12, "disagree": 3}}, "r²SCAN against r²SCAN+rVV10": {"on_each_member's_sign": {"agree": 6, "disagree": 0}, "on_each_pair's_order": {"agree": 13, "disagree": 0, "too_close_to_tell": 2}, "mean_difference": -0.2, "mean_absolute_difference_as_percent_of_the_mean_size": 8.5, "mean_absolute_difference_in_changes_between_members_as_percent_of_their_mean_size": 29.9}, "PBEsol against r²SCAN+rVV10": {"on_each_member's_sign": {"agree": 5, "disagree": 0}, "on_each_pair's_order": {"agree": 8, "disagree": 0, "too_close_to_tell": 2}, "mean_difference": 2.16, "mean_absolute_difference_as_percent_of_the_mean_size": 22.0, "mean_absolute_difference_in_changes_between_members_as_percent_of_their_mean_size": 46.6}, "LDA against r²SCAN+rVV10": {"on_each_member's_sign": {"agree": 5, "disagree": 0}, "on_each_pair's_order": {"agree": 8, "disagree": 1, "too_close_to_tell": 1}, "mean_difference": 2.66, "mean_absolute_difference_as_percent_of_the_mean_size": 27.0, "mean_absolute_difference_in_changes_between_members_as_percent_of_their_mean_size": 50.8}, "HSE06 against r²SCAN+rVV10": {"on_each_member's_sign": {"agree": 5, "disagree": 0}, "on_each_pair's_order": {"agree": 8, "disagree": 1, "too_close_to_tell": 1}, "mean_difference": -0.34, "mean_absolute_difference_as_percent_of_the_mean_size": 12.4, "mean_absolute_difference_in_changes_between_members_as_percent_of_their_mean_size": 50.8}}}, {"quantity": "the wurtzite phase's C33, in GPa", "methods_and_checks": ["DFT, for one domain at 0 K, from structures that the learned potential PET-MAD proposed. Each functional has its own relaxations. Against measurements, the stiffness of stress-free cells in r²SCAN+rVV10 had errors of −16 to +14% (19 values) in AlN and its alloys."], "members": [{"member": "n = 0 (Al48N48)", "r²SCAN+rVV10": 384.0, "r²SCAN": 384.0, "PBEsol": 354.0, "LDA": 371.0, "HSE06": 381.0}, {"member": "n = 2 (Al44Be2Hf2N48)", "r²SCAN+rVV10": 354.0, "r²SCAN": 354.0, "PBEsol": 325.0, "LDA": 340.0, "HSE06": 350.0}, {"member": "n = 4 (Al40Be4Hf4N48)", "r²SCAN+rVV10": 310.0, "r²SCAN": 310.0, "PBEsol": 285.0, "LDA": 297.0, "HSE06": 303.0}, {"member": "n = 6 (Al36Be6Hf6N48)", "note": "Its own record lists a doubt. The wurtzite phase's ions don't respond linearly to fields of ±1 MV/cm in r²SCAN+rVV10, so its linear values may hold only for much smaller ones.", "r²SCAN+rVV10": 284.0, "r²SCAN": 283.0, "PBEsol": 261.0, "LDA": 274.0, "HSE06": 280.0}, {"member": "n = 8 (Al32Be8Hf8N48)", "r²SCAN+rVV10": 269.0, "r²SCAN": 268.0, "PBEsol": 247.0, "LDA": 259.0, "HSE06": 266.0}, {"member": "n = 12 (Al24Be12Hf12N48)", "r²SCAN+rVV10": 244.0, "r²SCAN": 239.0}], "agreement": {"margin": 1.5, "all methods": {"on_each_member's_sign": {"agree": 6, "disagree": 0}, "on_each_pair's_order": {"agree": 15, "disagree": 0}}, "r²SCAN against r²SCAN+rVV10": {"on_each_member's_sign": {"agree": 6, "disagree": 0}, "on_each_pair's_order": {"agree": 15, "disagree": 0}, "mean_difference": -1.17, "mean_absolute_difference_as_percent_of_the_mean_size": 0.4, "mean_absolute_difference_in_changes_between_members_as_percent_of_their_mean_size": 3.0}, "PBEsol against r²SCAN+rVV10": {"on_each_member's_sign": {"agree": 5, "disagree": 0}, "on_each_pair's_order": {"agree": 10, "disagree": 0}, "mean_difference": -25.8, "mean_absolute_difference_as_percent_of_the_mean_size": 8.1, "mean_absolute_difference_in_changes_between_members_as_percent_of_their_mean_size": 7.3}, "LDA against r²SCAN+rVV10": {"on_each_member's_sign": {"agree": 5, "disagree": 0}, "on_each_pair's_order": {"agree": 10, "disagree": 0}, "mean_difference": -12.0, "mean_absolute_difference_as_percent_of_the_mean_size": 3.7, "mean_absolute_difference_in_changes_between_members_as_percent_of_their_mean_size": 3.7}, "HSE06 against r²SCAN+rVV10": {"on_each_member's_sign": {"agree": 5, "disagree": 0}, "on_each_pair's_order": {"agree": 10, "disagree": 0}, "mean_difference": -4.2, "mean_absolute_difference_as_percent_of_the_mean_size": 1.3, "mean_absolute_difference_in_changes_between_members_as_percent_of_their_mean_size": 3.0}}}]}